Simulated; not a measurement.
{"formula": "RbOH", "space_group": "P2_1/m", "property": "band gap", "method": {"name": "HSE06, without phonons or spin–orbit coupling, but for the values that name the coupling", "program": "dft", "known_error": "In our tests on crystals other than halides to which it gave 4 to 6 eV, HSE06 missed 14 measured band gaps by 0.4 eV on average, nearly always too narrow, and 28 edges of absorption by as much, either way."}, "notes": ["Coordinates of k are in the reciprocal axes of the conventional cell.", "The remaining notes are on the crystal's structure and ground state.", "A real form can lie above another if it is made at high pressure or temperature. DFT can also misrank two forms, as r²SCAN puts rutile above anatase, and hcp Co above bcc."], "caution": "The crystal's structure or ground state is in some doubt; see the notes after the results.", "values": {"band_gap_eV": 4.93, "gap_type": "indirect", "valence_top_at": "zone-boundary point k = (0, 0, 0.5)", "conduction_bottom_at": "Γ", "least_direct_gap_eV": 5.0, "least_direct_gap_at": "Γ", "band_gap_with_spin_orbit_eV": 4.93}, "structure": {"cell": {"a": 4.157, "b": 4.181, "c": 5.968, "beta": 103.64}, "sites": [["Rb", "2e", 0.1746, 0.25, 0.2877], ["O", "2e", 0.323, 0.25, 0.7678], ["H", "2e", 0.4761, 0.25, 0.9165]], "relaxed_in": "r²SCAN", "starting_structure": "a calculated one from the Materials Project"}, "ground_state": {"method": "r²SCAN", "program": "dft", "energy_above_hull_meV_per_atom": 16, "band_gap_eV": 3.91, "magnetic_order": "none"}, "notes_on_the_results": {"notes": ["Spin–orbit coupling doesn't change the gap in r²SCAN on this structure, and so is taken not to change HSE06's.", "The remaining notes are on the crystal's structure and ground state.", "The crystal lies 16 meV per atom above another structure of this formula, one from the Materials Project in space group Cmc2_1."]}, "run_times": {"this_property": ["HSE06 single point with band energies (6 atoms, 60 k-points, bands at 6 k-points): 7 s on 16 vCPUs (AMD EPYC).", "r²SCAN+SOC single point with band energies (6 atoms, 90 k-points, with a search for the band edges over many further k-points): 6 s on 16 vCPUs (AMD EPYC).", "Together these used 3.5 vCPU-minutes.", "Of these, the runs added for a study of the band edges with spin–orbit coupling (methods run: r²SCAN+SOC) used 96 vCPU-seconds.", "A calculation may also rest on runs that weren't added for it."]}}